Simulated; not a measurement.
{"formula": "CrBr3", "space_group": "R-3", "property": "the electronic and static permittivities, Born charges and optical vibrations at Γ", "method": {"name": "the dielectric response, starting from the crystal as relaxed in r²SCANh", "program": "our DFT code", "run_in": "r²SCAN+rVV10, with HSE06's ε∞", "as_run": ["A magnet's response isn't set up here in r²SCANh, so the crystal was relaxed again in r²SCAN+rVV10. Its cell is then 6.3% smaller, and its gap on the k-mesh is 2.03 eV."], "in_general": "Perturbation theory gives the electronic permittivity and, except in most magnets, the Born charges. Where it can't take the ground state's functional, another stands in. Harmonic vibrations give the ions' part. Against measurements, r²SCAN's electronic permittivity was typically 5% off (HSE06's 2%), at worst 31% high or 66% low, and the top frequency 3%. Across 120 crystals, r²SCAN's static permittivity was typically 4% off below 20, and 21% above. Our DFT code gives the electrons' response and force constants. A repeat uses VASP. Our own scripts take slopes where runs give only forces or Berry phases, impose symmetry and sum rules, find the modes, and apply Gonze and Lee's formulas.", "caveats": ["Our DFT code calculated the vibrations at Γ and the Born charges in r²SCAN+rVV10, from the forces and the Berry phases with atoms moved, for the relaxed crystal, in its magnetic order. Perturbation theory here doesn't take that functional with spin, so the electronic permittivity is HSE06's, on the same structure. In our tests HSE06's electronic permittivity was 5% below the measured one in MnO, and 7 to 25% below PBEsol+U's in four oxides.", "It is sometimes given in P3, a subgroup of this structure's R-3."]}, "notes": ["Our DFT code calculated the vibrations at Γ and the Born charges in r²SCAN+rVV10, from the forces and the Berry phases with atoms moved, for the relaxed crystal, in its magnetic order. Perturbation theory here doesn't take that functional with spin, so the electronic permittivity is HSE06's, on the same structure. In our tests HSE06's electronic permittivity was 5% below the measured one in MnO, and 7 to 25% below PBEsol+U's in four oxides."], "values": {"electronic_permittivity": "4.47 (in HSE06, on the structure from r²SCAN+rVV10)", "static_permittivity": 5.6, "refractive_index": "2.114 (in HSE06, on the structure from r²SCAN+rVV10)", "birefringence": "0.266 (in HSE06, on the structure from r²SCAN+rVV10)", "lowest_optical_vibration_at_Γ_in_cm⁻¹": "74 (in r²SCAN+rVV10)", "highest_vibration_at_Γ_without_the_longitudinal_shift_in_cm⁻¹": "305 (in r²SCAN+rVV10)", "highest_vibration_at_Γ_with_the_longitudinal_shift_in_cm⁻¹": 314}, "structure": {"cell": {"a": 6.381, "c": 19.215}, "sites": [["Cr", "6c", 0, 0, 0.1666], ["Br", "18f", -0.0222, 0.3116, 0.0921]], "relaxed_in": "r²SCANh", "starting_structure": "a measured one from the Crystallography Open Database"}, "notes_on_the_results": {"notes": ["A magnet's response isn't set up here in r²SCANh, so the crystal was relaxed again in r²SCAN+rVV10. Its cell is then 6.3% smaller, and its gap on the k-mesh is 2.03 eV.", "Electronic permittivity ε∞, with the ions held: 4.84 in the plane of a and b and 3.74 along c, with a mean of 4.47. Well below the gap and above the vibrations, the mean gives a refractive index of 2.114, and the birefringence is 0.266, with the lower index for a field along c.", "Born charges in e, as means over directions: Cr +2.41 (principal values +1.35, +2.94 and +2.94), Br −0.80 (principal values −1.55, −0.76 and −0.10).", "Static permittivity, with the ions free and the cell held: 6.48 in the plane of a and b and 3.99 along c, with a mean of 5.65. Of the 1.18 that the ions add to the mean, 1.01 comes from the vibration at 254 cm⁻¹ (kinetic energy 78% Cr and 22% Br). The polar vibrations' mean frequency, weighted by what each adds and taken over inverse squares, is 243 cm⁻¹. That leaves out those under 158 cm⁻¹, which together add only 0.01.", "Optical vibrations at Γ, without the longitudinal shift, in cm⁻¹: 74 (×2), 85*, 107, 114* (×2), 121, 143 (×2), 150 (×2), 158* (×2), 182*, 182, 236, 254* (×2), 276 (×2), 305*. Those marked * are infrared-active. The lowest one's kinetic energy is 100% Br, and the highest one's 79% Cr and 21% Br. With the field that a long polar wave brings, the highest frequency in any direction is 314 cm⁻¹.", "For comparison, the crystal was relaxed again and calculated wholly in PBEsol, with a U of 2.8 eV on Cr, without dispersion forces. Its volume there is 4.4% larger. That gives a mean electronic permittivity of 5.03 and a static one of 5.86, with the lowest vibration at 65 cm⁻¹."]}, "run_times": {"this_calculation": ["Our DFT code, r²SCAN+rVV10 single point (8 atoms, 50 k-points, spin-polarised): 7 s on 4 vCPUs (AMD EPYC).", "Our DFT code, r²SCAN+rVV10 relaxation, 2 runs (8 atoms, spin-polarised): 9 s (50 k-points, 6 steps) and 17 s (200 k-points, 2 steps) on 16 vCPUs.", "Our DFT code, r²SCAN+rVV10 single point with band energies, 3 runs (8 atoms, 200 k-points, spin-polarised): from 6 s (bands at 30 k-points) to 9 s (bands at 69 k-points) on 16 vCPUs, summing to 23 s.", "Our DFT code, r²SCAN+rVV10 finite-difference Γ-point phonons with their ground state (8 atoms, 81 k-points, spin-polarised): 3.9 min on 16 vCPUs (Intel Xeon).", "Our DFT code, r²SCAN+rVV10 single point with Berry-phase polarisation (8 atoms, 5×5×5 k-mesh, spin-polarised): 34 s on 4 vCPUs (AMD EPYC).", "Our DFT code, r²SCAN+rVV10 single point with Berry-phase polarisation, 8 runs (8 atoms, 5×5×5 k-mesh, spin-polarised): 21 to 65 s each on 16 vCPUs, summing to 5.7 min.", "Our DFT code, HSE06 single point (8 atoms, 25 k-points, spin-polarised): 8 s on 16 vCPUs (AMD EPYC).", "Our DFT code, HSE06 DFPT permittivity and Born charges with their ground state (8 atoms, 25 k-points, 72-point k-mesh for the field's response in a reduced basis, 600-point k-mesh for the sum of the electric susceptibility, 2×2×2 k-mesh for the exact exchange in that response, spin-polarised): 28 min on 32 vCPUs (AMD EPYC).", "Our DFT code, PBEsol+U single point (8 atoms, 4×4×4 k-mesh, spin-polarised): 7 s on 4 vCPUs (AMD EPYC).", "Our DFT code, PBEsol+U relaxation (8 atoms, 4×4×4 k-mesh, spin-polarised, 7 steps): 14 s on 4 vCPUs (AMD EPYC).", "Our DFT code, PBEsol+U relaxation (8 atoms, 196 k-points, spin-polarised, 2 steps): 7 s on 16 vCPUs (Intel Xeon).", "Our DFT code, PBEsol+U single point with band energies (8 atoms, 196 k-points, bands at 66 k-points, spin-polarised): 6 s on 16 vCPUs (AMD EPYC).", "Our DFT code, PBEsol+U single point with band energies, 2 runs (8 atoms, 196 k-points, spin-polarised): 14 s (bands at 43 k-points) and 14 s (bands at 45 k-points) on 4 vCPUs (AMD EPYC).", "Our DFT code, PBEsol+U DFPT Γ-point phonons, permittivity and Born charges with their ground state (8 atoms, 81 k-points, 200-point k-mesh for the field's response in a reduced basis, 600-point k-mesh for the sum of the electric susceptibility, spin-polarised): 2.6 min on 16 vCPUs (AMD EPYC).", "Together these used 19 vCPU-hours."]}}